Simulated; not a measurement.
{"series": "dissociative adsorption, as the crystal changes (reaction: Si₂H₆(g) → SiH₃* + SiH₃*; face: (001)-2×1; cover of the other sites: H; strain: that of growth on Si; at the two atoms of one dimer (bare Ge and bare Ge))", "what_changes": "the crystal", "about": "These values are gathered from the members' own records, and the series may have further members that aren't given here. A pair of members is compared in the methods that have both. The methods disagree on it if two put it in opposite orders, each by more than any stated margin, and it's otherwise too close to tell if one is within that margin. Signs are counted likewise. A percentage is null where the mean size is within the margin. Agreement between methods doesn't show that they're right.", "quantities": [{"quantity": "the barrier from the lowest earlier minimum on the surface to the saddle, in eV", "methods_and_checks": [{"for": ["Si"], "about": "Plane-wave PAW DFT on slabs in the DFT code, with no zero-point terms. A learned potential proposed the structures, r²SCAN+rVV10 converged them, and any other method is a single point on those. This sort of step missed our check against measurements. Against 3 measured activation energies of hydrides' and HCl's sticking on Si(001) and Ge(001), with zero-point terms added and the lowest of our mechanisms for each, r²SCAN+rVV10 was off by 0.33 eV on average (98% of their mean size), and too low in each. On the same structures the error was 0.26 eV (77%) in HSE06-D3(BJ), 0.21 eV (62%) in rev-vdW-DF2, 0.19 eV (57%) in RPBE. An apparent activation energy of sticking is only a rough measure of the saddle's energy from the gas. RPBE has no dispersion term, so can put a state that dispersion binds, as it does a large adsorbed molecule, far too high. The methods' agreement is therefore also counted without it."}, {"for": ["Si₀.₅Ge₀.₅", "Si₀.₇₅Ge₀.₂₅"], "about": "Plane-wave PAW DFT on slabs in the DFT code, with no zero-point terms. A learned potential proposed the structures, r²SCAN+rVV10 converged them, and any other method is a single point on those. This sort of step missed our check against measurements. Against 3 measured activation energies of hydrides' and HCl's sticking on Si(001) and Ge(001), with zero-point terms added and the lowest of our mechanisms for each, r²SCAN+rVV10 was off by 0.33 eV on average (98% of their mean size), and too low in each. On the same structures the error was 0.26 eV (77%) in HSE06-D3(BJ), 0.21 eV (62%) in rev-vdW-DF2, 0.19 eV (57%) in RPBE. An apparent activation energy of sticking is only a rough measure of the saddle's energy from the gas. RPBE has no dispersion term, so can put a state that dispersion binds, as it does a large adsorbed molecule, far too high. The methods' agreement is therefore also counted without it. A value “on a cluster” is a hybrid's on the slab, corrected to the named method on a cluster that is cut from it, and so isn't independent of that hybrid's."}], "members": [{"member": "Si", "r²SCAN+rVV10": 0.82, "HSE06-D3(BJ)": 0.84, "rev-vdW-DF2": 0.88, "RPBE": 0.94, "ωB97M-V": 1.0}, {"member": "Si₀.₅Ge₀.₅", "r²SCAN+rVV10": 0.43, "HSE06-D3(BJ)": 0.38, "rev-vdW-DF2": 0.48, "RPBE": 0.61, "ωB97M-V on a cluster": 0.44}, {"member": "Si₀.₇₅Ge₀.₂₅", "r²SCAN+rVV10": 0.36, "HSE06-D3(BJ)": 0.28, "rev-vdW-DF2": 0.38, "RPBE": 0.65, "ωB97M-V on a cluster": 0.35}], "agreement": {"margin": 0.03, "all methods but RPBE and ωB97M-V on a cluster": {"on_each_member's_sign": {"agree": 3, "disagree": 0}, "on_each_pair's_order": {"agree": 3, "disagree": 0}}, "all methods": {"on_each_member's_sign": {"agree": 3, "disagree": 0}, "on_each_pair's_order": {"agree": 2, "disagree": 1}}, "HSE06-D3(BJ) against r²SCAN+rVV10": {"on_each_member's_sign": {"agree": 3, "disagree": 0}, "on_each_pair's_order": {"agree": 3, "disagree": 0}, "mean_difference": -0.0367, "mean_absolute_difference_as_percent_of_the_mean_size": 9.3, "mean_absolute_difference_in_changes_between_members_as_percent_of_their_mean_size": 21.7}, "rev-vdW-DF2 against r²SCAN+rVV10": {"on_each_member's_sign": {"agree": 3, "disagree": 0}, "on_each_pair's_order": {"agree": 3, "disagree": 0}, "mean_difference": 0.0433, "mean_absolute_difference_as_percent_of_the_mean_size": 8.1, "mean_absolute_difference_in_changes_between_members_as_percent_of_their_mean_size": 8.7}, "RPBE against r²SCAN+rVV10": {"on_each_member's_sign": {"agree": 3, "disagree": 0}, "on_each_pair's_order": {"agree": 2, "disagree": 1}, "mean_difference": 0.197, "mean_absolute_difference_as_percent_of_the_mean_size": 36.6, "mean_absolute_difference_in_changes_between_members_as_percent_of_their_mean_size": 37.0}, "ωB97M-V on a cluster against r²SCAN+rVV10": {"on_each_member's_sign": {"agree": 2, "disagree": 0}, "on_each_pair's_order": {"agree": 1, "disagree": 0}, "mean_difference": 0.0, "mean_absolute_difference_as_percent_of_the_mean_size": 2.5, "mean_absolute_difference_in_changes_between_members_as_percent_of_their_mean_size": 28.6}}}, {"quantity": "the largest rise on the whole way from the reactants to the products, any desorption included, in eV", "methods_and_checks": [{"for": ["Si"], "about": "Plane-wave PAW DFT on slabs in the DFT code, with no zero-point terms. A learned potential proposed the structures, r²SCAN+rVV10 converged them, and any other method is a single point on those. This sort of step missed our check against measurements. Against 3 measured activation energies of hydrides' and HCl's sticking on Si(001) and Ge(001), with zero-point terms added and the lowest of our mechanisms for each, r²SCAN+rVV10 was off by 0.33 eV on average (98% of their mean size), and too low in each. On the same structures the error was 0.26 eV (77%) in HSE06-D3(BJ), 0.21 eV (62%) in rev-vdW-DF2, 0.19 eV (57%) in RPBE. An apparent activation energy of sticking is only a rough measure of the saddle's energy from the gas. RPBE has no dispersion term, so can put a state that dispersion binds, as it does a large adsorbed molecule, far too high. The methods' agreement is therefore also counted without it."}, {"for": ["Si₀.₅Ge₀.₅", "Si₀.₇₅Ge₀.₂₅"], "about": "Plane-wave PAW DFT on slabs in the DFT code, with no zero-point terms. A learned potential proposed the structures, r²SCAN+rVV10 converged them, and any other method is a single point on those. This sort of step missed our check against measurements. Against 3 measured activation energies of hydrides' and HCl's sticking on Si(001) and Ge(001), with zero-point terms added and the lowest of our mechanisms for each, r²SCAN+rVV10 was off by 0.33 eV on average (98% of their mean size), and too low in each. On the same structures the error was 0.26 eV (77%) in HSE06-D3(BJ), 0.21 eV (62%) in rev-vdW-DF2, 0.19 eV (57%) in RPBE. An apparent activation energy of sticking is only a rough measure of the saddle's energy from the gas. RPBE has no dispersion term, so can put a state that dispersion binds, as it does a large adsorbed molecule, far too high. The methods' agreement is therefore also counted without it. A value “on a cluster” is a hybrid's on the slab, corrected to the named method on a cluster that is cut from it, and so isn't independent of that hybrid's."}], "members": [{"member": "Si", "r²SCAN+rVV10": 0.82, "HSE06-D3(BJ)": 0.84, "rev-vdW-DF2": 0.88, "RPBE": 1.11, "ωB97M-V": 1.0}, {"member": "Si₀.₅Ge₀.₅", "r²SCAN+rVV10": 0.43, "HSE06-D3(BJ)": 0.38, "rev-vdW-DF2": 0.48, "RPBE": 0.95, "ωB97M-V on a cluster": 0.44}, {"member": "Si₀.₇₅Ge₀.₂₅", "r²SCAN+rVV10": 0.36, "HSE06-D3(BJ)": 0.28, "rev-vdW-DF2": 0.38, "RPBE": 0.86, "ωB97M-V on a cluster": 0.35}], "agreement": {"margin": 0.03, "all methods but RPBE and ωB97M-V on a cluster": {"on_each_member's_sign": {"agree": 3, "disagree": 0}, "on_each_pair's_order": {"agree": 3, "disagree": 0}}, "all methods": {"on_each_member's_sign": {"agree": 3, "disagree": 0}, "on_each_pair's_order": {"agree": 3, "disagree": 0}}, "HSE06-D3(BJ) against r²SCAN+rVV10": {"on_each_member's_sign": {"agree": 3, "disagree": 0}, "on_each_pair's_order": {"agree": 3, "disagree": 0}, "mean_difference": -0.0367, "mean_absolute_difference_as_percent_of_the_mean_size": 9.3, "mean_absolute_difference_in_changes_between_members_as_percent_of_their_mean_size": 21.7}, "rev-vdW-DF2 against r²SCAN+rVV10": {"on_each_member's_sign": {"agree": 3, "disagree": 0}, "on_each_pair's_order": {"agree": 3, "disagree": 0}, "mean_difference": 0.0433, "mean_absolute_difference_as_percent_of_the_mean_size": 8.1, "mean_absolute_difference_in_changes_between_members_as_percent_of_their_mean_size": 8.7}, "RPBE against r²SCAN+rVV10": {"on_each_member's_sign": {"agree": 3, "disagree": 0}, "on_each_pair's_order": {"agree": 3, "disagree": 0}, "mean_difference": 0.437, "mean_absolute_difference_as_percent_of_the_mean_size": 81.4, "mean_absolute_difference_in_changes_between_members_as_percent_of_their_mean_size": 50.0}, "ωB97M-V on a cluster against r²SCAN+rVV10": {"on_each_member's_sign": {"agree": 2, "disagree": 0}, "on_each_pair's_order": {"agree": 1, "disagree": 0}, "mean_difference": 0.0, "mean_absolute_difference_as_percent_of_the_mean_size": 2.5, "mean_absolute_difference_in_changes_between_members_as_percent_of_their_mean_size": 28.6}}}, {"quantity": "the saddle's energy from the gas, in eV", "methods_and_checks": [{"for": ["Si"], "about": "Plane-wave PAW DFT on slabs in the DFT code, with no zero-point terms. A learned potential proposed the structures, r²SCAN+rVV10 converged them, and any other method is a single point on those. This sort of step missed our check against measurements. Against 3 measured activation energies of hydrides' and HCl's sticking on Si(001) and Ge(001), with zero-point terms added and the lowest of our mechanisms for each, r²SCAN+rVV10 was off by 0.33 eV on average (98% of their mean size), and too low in each. On the same structures the error was 0.26 eV (77%) in HSE06-D3(BJ), 0.21 eV (62%) in rev-vdW-DF2, 0.19 eV (57%) in RPBE. An apparent activation energy of sticking is only a rough measure of the saddle's energy from the gas. RPBE has no dispersion term, so can put a state that dispersion binds, as it does a large adsorbed molecule, far too high. The methods' agreement is therefore also counted without it."}, {"for": ["Si₀.₅Ge₀.₅", "Si₀.₇₅Ge₀.₂₅"], "about": "Plane-wave PAW DFT on slabs in the DFT code, with no zero-point terms. A learned potential proposed the structures, r²SCAN+rVV10 converged them, and any other method is a single point on those. This sort of step missed our check against measurements. Against 3 measured activation energies of hydrides' and HCl's sticking on Si(001) and Ge(001), with zero-point terms added and the lowest of our mechanisms for each, r²SCAN+rVV10 was off by 0.33 eV on average (98% of their mean size), and too low in each. On the same structures the error was 0.26 eV (77%) in HSE06-D3(BJ), 0.21 eV (62%) in rev-vdW-DF2, 0.19 eV (57%) in RPBE. An apparent activation energy of sticking is only a rough measure of the saddle's energy from the gas. RPBE has no dispersion term, so can put a state that dispersion binds, as it does a large adsorbed molecule, far too high. The methods' agreement is therefore also counted without it. A value “on a cluster” is a hybrid's on the slab, corrected to the named method on a cluster that is cut from it, and so isn't independent of that hybrid's."}], "members": [{"member": "Si", "r²SCAN+rVV10": 0.39, "HSE06-D3(BJ)": 0.25, "rev-vdW-DF2": 0.5, "RPBE": 1.11, "ωB97M-V": 0.46}, {"member": "Si₀.₅Ge₀.₅", "r²SCAN+rVV10": -0.02, "HSE06-D3(BJ)": -0.26, "rev-vdW-DF2": 0.07, "RPBE": 0.95, "ωB97M-V on a cluster": -0.14}, {"member": "Si₀.₇₅Ge₀.₂₅", "r²SCAN+rVV10": -0.07, "HSE06-D3(BJ)": -0.32, "rev-vdW-DF2": -0.02, "RPBE": 0.86, "ωB97M-V on a cluster": -0.19}], "agreement": {"margin": 0.03, "all methods but RPBE and ωB97M-V on a cluster": {"on_each_member's_sign": {"agree": 1, "disagree": 1, "too_close_to_tell": 1}, "on_each_pair's_order": {"agree": 3, "disagree": 0}}, "all methods": {"on_each_member's_sign": {"agree": 1, "disagree": 2}, "on_each_pair's_order": {"agree": 3, "disagree": 0}}, "HSE06-D3(BJ) against r²SCAN+rVV10": {"on_each_member's_sign": {"agree": 2, "disagree": 0, "too_close_to_tell": 1}, "on_each_pair's_order": {"agree": 3, "disagree": 0}, "mean_difference": -0.21, "mean_absolute_difference_as_percent_of_the_mean_size": 131.2, "mean_absolute_difference_in_changes_between_members_as_percent_of_their_mean_size": 23.9}, "rev-vdW-DF2 against r²SCAN+rVV10": {"on_each_member's_sign": {"agree": 1, "disagree": 0, "too_close_to_tell": 2}, "on_each_pair's_order": {"agree": 3, "disagree": 0}, "mean_difference": 0.0833, "mean_absolute_difference_as_percent_of_the_mean_size": 52.1, "mean_absolute_difference_in_changes_between_members_as_percent_of_their_mean_size": 13.0}, "RPBE against r²SCAN+rVV10": {"on_each_member's_sign": {"agree": 1, "disagree": 1, "too_close_to_tell": 1}, "on_each_pair's_order": {"agree": 3, "disagree": 0}, "mean_difference": 0.873, "mean_absolute_difference_as_percent_of_the_mean_size": 545.8, "mean_absolute_difference_in_changes_between_members_as_percent_of_their_mean_size": 54.3}, "ωB97M-V on a cluster against r²SCAN+rVV10": {"on_each_member's_sign": {"agree": 1, "disagree": 0, "too_close_to_tell": 1}, "on_each_pair's_order": {"agree": 1, "disagree": 0}, "mean_difference": -0.12, "mean_absolute_difference_as_percent_of_the_mean_size": 266.7, "mean_absolute_difference_in_changes_between_members_as_percent_of_their_mean_size": 0.0}}}, {"quantity": "the adsorption energy, in eV", "methods_and_checks": [{"for": ["Si"], "about": "Plane-wave PAW DFT on slabs in the DFT code, with no zero-point terms. A learned potential proposed the structures, r²SCAN+rVV10 converged them, and any other method is a single point on those. This sort of step missed our check against measurements. Against 3 measured activation energies of hydrides' and HCl's sticking on Si(001) and Ge(001), with zero-point terms added and the lowest of our mechanisms for each, r²SCAN+rVV10 was off by 0.33 eV on average (98% of their mean size), and too low in each. On the same structures the error was 0.26 eV (77%) in HSE06-D3(BJ), 0.21 eV (62%) in rev-vdW-DF2, 0.19 eV (57%) in RPBE. An apparent activation energy of sticking is only a rough measure of the saddle's energy from the gas. RPBE has no dispersion term, so can put a state that dispersion binds, as it does a large adsorbed molecule, far too high. The methods' agreement is therefore also counted without it."}, {"for": ["Si₀.₅Ge₀.₅", "Si₀.₇₅Ge₀.₂₅"], "about": "Plane-wave PAW DFT on slabs in the DFT code, with no zero-point terms. A learned potential proposed the structures, r²SCAN+rVV10 converged them, and any other method is a single point on those. This sort of step missed our check against measurements. Against 3 measured activation energies of hydrides' and HCl's sticking on Si(001) and Ge(001), with zero-point terms added and the lowest of our mechanisms for each, r²SCAN+rVV10 was off by 0.33 eV on average (98% of their mean size), and too low in each. On the same structures the error was 0.26 eV (77%) in HSE06-D3(BJ), 0.21 eV (62%) in rev-vdW-DF2, 0.19 eV (57%) in RPBE. An apparent activation energy of sticking is only a rough measure of the saddle's energy from the gas. RPBE has no dispersion term, so can put a state that dispersion binds, as it does a large adsorbed molecule, far too high. The methods' agreement is therefore also counted without it. A value “on a cluster” is a hybrid's on the slab, corrected to the named method on a cluster that is cut from it, and so isn't independent of that hybrid's."}], "members": [{"member": "Si", "r²SCAN+rVV10": -0.43, "HSE06-D3(BJ)": -0.58, "rev-vdW-DF2": -0.39, "RPBE": 0.17, "ωB97M-V": -0.54}, {"member": "Si₀.₅Ge₀.₅", "r²SCAN+rVV10": -0.44, "HSE06-D3(BJ)": -0.64, "rev-vdW-DF2": -0.42, "RPBE": 0.33, "ωB97M-V on a cluster": -0.58}, {"member": "Si₀.₇₅Ge₀.₂₅", "r²SCAN+rVV10": -0.43, "HSE06-D3(BJ)": -0.6, "rev-vdW-DF2": -0.4, "RPBE": 0.21, "ωB97M-V on a cluster": -0.54}], "agreement": {"margin": 0.03, "all methods but RPBE and ωB97M-V on a cluster": {"on_each_member's_sign": {"agree": 3, "disagree": 0}, "on_each_pair's_order": {"agree": 0, "disagree": 0, "too_close_to_tell": 3}}, "all methods": {"on_each_member's_sign": {"agree": 0, "disagree": 3}, "on_each_pair's_order": {"agree": 0, "disagree": 2, "too_close_to_tell": 1}}, "HSE06-D3(BJ) against r²SCAN+rVV10": {"on_each_member's_sign": {"agree": 3, "disagree": 0}, "on_each_pair's_order": {"agree": 0, "disagree": 0, "too_close_to_tell": 3}, "mean_difference": -0.173, "mean_absolute_difference_as_percent_of_the_mean_size": 40.0, "mean_absolute_difference_in_changes_between_members_as_percent_of_their_mean_size": null}, "rev-vdW-DF2 against r²SCAN+rVV10": {"on_each_member's_sign": {"agree": 3, "disagree": 0}, "on_each_pair's_order": {"agree": 0, "disagree": 0, "too_close_to_tell": 3}, "mean_difference": 0.03, "mean_absolute_difference_as_percent_of_the_mean_size": 6.9, "mean_absolute_difference_in_changes_between_members_as_percent_of_their_mean_size": null}, "RPBE against r²SCAN+rVV10": {"on_each_member's_sign": {"agree": 0, "disagree": 3}, "on_each_pair's_order": {"agree": 0, "disagree": 0, "too_close_to_tell": 3}, "mean_difference": 0.67, "mean_absolute_difference_as_percent_of_the_mean_size": 154.6, "mean_absolute_difference_in_changes_between_members_as_percent_of_their_mean_size": null}, "ωB97M-V on a cluster against r²SCAN+rVV10": {"on_each_member's_sign": {"agree": 2, "disagree": 0}, "on_each_pair's_order": {"agree": 0, "disagree": 0, "too_close_to_tell": 1}, "mean_difference": -0.125, "mean_absolute_difference_as_percent_of_the_mean_size": 28.7, "mean_absolute_difference_in_changes_between_members_as_percent_of_their_mean_size": null}}}, {"quantity": "the reaction energy, in eV", "methods_and_checks": [{"for": ["Si"], "about": "Plane-wave PAW DFT on slabs in the DFT code, with no zero-point terms. A learned potential proposed the structures, r²SCAN+rVV10 converged them, and any other method is a single point on those. This sort of step missed our check against measurements. Against 3 measured activation energies of hydrides' and HCl's sticking on Si(001) and Ge(001), with zero-point terms added and the lowest of our mechanisms for each, r²SCAN+rVV10 was off by 0.33 eV on average (98% of their mean size), and too low in each. On the same structures the error was 0.26 eV (77%) in HSE06-D3(BJ), 0.21 eV (62%) in rev-vdW-DF2, 0.19 eV (57%) in RPBE. An apparent activation energy of sticking is only a rough measure of the saddle's energy from the gas. RPBE has no dispersion term, so can put a state that dispersion binds, as it does a large adsorbed molecule, far too high. The methods' agreement is therefore also counted without it."}, {"for": ["Si₀.₅Ge₀.₅", "Si₀.₇₅Ge₀.₂₅"], "about": "Plane-wave PAW DFT on slabs in the DFT code, with no zero-point terms. A learned potential proposed the structures, r²SCAN+rVV10 converged them, and any other method is a single point on those. This sort of step missed our check against measurements. Against 3 measured activation energies of hydrides' and HCl's sticking on Si(001) and Ge(001), with zero-point terms added and the lowest of our mechanisms for each, r²SCAN+rVV10 was off by 0.33 eV on average (98% of their mean size), and too low in each. On the same structures the error was 0.26 eV (77%) in HSE06-D3(BJ), 0.21 eV (62%) in rev-vdW-DF2, 0.19 eV (57%) in RPBE. An apparent activation energy of sticking is only a rough measure of the saddle's energy from the gas. RPBE has no dispersion term, so can put a state that dispersion binds, as it does a large adsorbed molecule, far too high. The methods' agreement is therefore also counted without it. A value “on a cluster” is a hybrid's on the slab, corrected to the named method on a cluster that is cut from it, and so isn't independent of that hybrid's."}], "members": [{"member": "Si", "r²SCAN+rVV10": -2.25, "HSE06-D3(BJ)": -2.44, "rev-vdW-DF2": -1.96, "RPBE": -1.33, "ωB97M-V": -2.42}, {"member": "Si₀.₅Ge₀.₅", "r²SCAN+rVV10": -2.14, "HSE06-D3(BJ)": -2.34, "rev-vdW-DF2": -1.79, "RPBE": -1.18, "ωB97M-V on a cluster": -2.32}, {"member": "Si₀.₇₅Ge₀.₂₅", "r²SCAN+rVV10": -2.22, "HSE06-D3(BJ)": -2.42, "rev-vdW-DF2": -1.9, "RPBE": -1.28, "ωB97M-V on a cluster": -2.39}], "agreement": {"margin": 0.03, "all methods but RPBE and ωB97M-V on a cluster": {"on_each_member's_sign": {"agree": 3, "disagree": 0}, "on_each_pair's_order": {"agree": 2, "disagree": 0, "too_close_to_tell": 1}}, "all methods": {"on_each_member's_sign": {"agree": 3, "disagree": 0}, "on_each_pair's_order": {"agree": 2, "disagree": 0, "too_close_to_tell": 1}}, "HSE06-D3(BJ) against r²SCAN+rVV10": {"on_each_member's_sign": {"agree": 3, "disagree": 0}, "on_each_pair's_order": {"agree": 2, "disagree": 0, "too_close_to_tell": 1}, "mean_difference": -0.197, "mean_absolute_difference_as_percent_of_the_mean_size": 8.9, "mean_absolute_difference_in_changes_between_members_as_percent_of_their_mean_size": 9.1}, "rev-vdW-DF2 against r²SCAN+rVV10": {"on_each_member's_sign": {"agree": 3, "disagree": 0}, "on_each_pair's_order": {"agree": 2, "disagree": 0, "too_close_to_tell": 1}, "mean_difference": 0.32, "mean_absolute_difference_as_percent_of_the_mean_size": 14.5, "mean_absolute_difference_in_changes_between_members_as_percent_of_their_mean_size": 54.5}, "RPBE against r²SCAN+rVV10": {"on_each_member's_sign": {"agree": 3, "disagree": 0}, "on_each_pair's_order": {"agree": 2, "disagree": 0, "too_close_to_tell": 1}, "mean_difference": 0.94, "mean_absolute_difference_as_percent_of_the_mean_size": 42.7, "mean_absolute_difference_in_changes_between_members_as_percent_of_their_mean_size": 36.4}, "ωB97M-V on a cluster against r²SCAN+rVV10": {"on_each_member's_sign": {"agree": 2, "disagree": 0}, "on_each_pair's_order": {"agree": 1, "disagree": 0}, "mean_difference": -0.175, "mean_absolute_difference_as_percent_of_the_mean_size": 8.0, "mean_absolute_difference_in_changes_between_members_as_percent_of_their_mean_size": 12.5}}}]}